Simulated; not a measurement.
{"formula": "CaZn", "space_group": "Cmcm", "property": "Bader charges", "method": {"name": "r²SCAN, with Bader's analysis of the density", "program": "our DFT code", "known_error": "In our tests on over 100 crystals, our DFT code's and VASP's mean charges of an element differed by 0.01 e in the median, and by about 0.3 e at most, in perchlorates, where our DFT code's match a calculation with all the electrons."}, "notes": ["A Bader charge is not an oxidation state: in a salt it's usually smaller, and in an alloy it also counts how the atoms share the space.", "Our own script averages the atoms' charges, and gives any maximum of the density on a bond between two like atoms of a non-metal or metalloid to those atoms.", "Electrons between the atoms, as in an electride, count as an atom's unless the density has a maximum there."], "structure": {"cell": {"a": 4.216, "b": 11.246, "c": 4.41}, "sites": [["Ca", "4c", 0, 0.1453, 0.25], ["Zn", "4c", 0, 0.4392, 0.25]], "relaxed_in": "r²SCAN", "starting_structure": "a calculated one from the Materials Project"}, "values": {"mean_charges_e": {"Ca": 1.31, "Zn": -1.31}, "mean_basin_volumes_Å3": {"Ca": 16.9, "Zn": 35.4}}, "ground_state": {"method": "r²SCAN", "program": "our DFT code", "energy_above_hull_meV_per_atom": 0, "magnetic_order": "none"}, "run_times": {"this_property": ["Our DFT code, r²SCAN single point with Bader charges (4 atoms, 2,112 k-points): 26 s on 4 vCPUs (Intel Xeon)."]}}